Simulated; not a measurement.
{"formula": "Ca2TeO5", "space_group": "C2/c", "property": "electric field gradients and quadrupole couplings", "method": {"name": "r²SCAN", "program": "dft", "known_error": "In our tests on 74 crystals, 83 quadrupole couplings of various elements lay typically 10% from the measured ones, and within 25% four times in five, though small ones can be far off."}, "notes": ["The gradients are for atoms at rest. Vzz is the tensor's principal value of largest size. A coupling is the size of eQVzz/h, for the isotope's tabulated quadrupole moment Q (Stone, IAEA, INDC(NDS)-0833, 2021). A site's number counts its element's sites in the structure's order.", "Spin–orbit coupling is left out, which can move the gradients at and beside Te. In our tests it moved some heavy elements' by next to nothing, and Bi's in Bi₂Se₃ by over half.", "The remaining notes are on the crystal's structure and ground state.", "The gap in r²SCAN is typically 20 to 30% too narrow, by our tests."], "caution": "Some of these results are doubtful; see the notes after them.", "structure": {"cell": {"a": 12.021, "b": 5.632, "c": 7.229, "beta": 123.25}, "sites": [["Ca", "8f", 0.1566, 0.48, 0.4923], ["Te", "4a", 0, 0, 0], ["O", "4e", 0, 0.84, 0.25], ["O", "8f", 0.0559, 0.3009, 0.1358], ["O", "8f", 0.1813, 0.0907, 0.6264]], "relaxed_in": "r²SCAN", "starting_structure": "a calculated one from the Open Quantum Materials Database"}, "values": {"sites": {"Ca": {"Vzz_1e21_V_per_m2": -3.05, "asymmetry": 0.94, "isotope": "43Ca", "quadrupole_coupling_size_MHz": 3.01, "highest_NQR_line_MHz": 0.584}, "Te": {"Vzz_1e21_V_per_m2": 23.2, "asymmetry": 0.08}, "O1": {"Vzz_1e21_V_per_m2": 9.61, "asymmetry": 0.92, "Vzz_axis": "along c", "isotope": "17O", "quadrupole_coupling_size_MHz": 5.95, "highest_NQR_line_MHz": 1.59}, "O2": {"Vzz_1e21_V_per_m2": 12.5, "asymmetry": 0.11, "Vzz_axis": "towards a neighbouring Te", "isotope": "17O", "quadrupole_coupling_size_MHz": 7.74, "highest_NQR_line_MHz": 2.32}, "O3": {"Vzz_1e21_V_per_m2": 10.8, "asymmetry": 0.13, "Vzz_axis": "towards a neighbouring Te", "isotope": "17O", "quadrupole_coupling_size_MHz": 6.71, "highest_NQR_line_MHz": 2.01}}}, "ground_state": {"method": "r²SCAN", "program": "dft", "energy_above_hull_meV_per_atom": 40, "magnetic_order": "none"}, "notes_on_the_results": {"notes": ["By Löwdin's projections, O1's p orbital along the axis of Vzz holds 1.51 electrons, and the two across it 1.78 each on average; O2's p orbital along the axis of Vzz holds 1.48 electrons, and the two across it 1.79 each on average; O3's p orbital along the axis of Vzz holds 1.49 electrons, and the two across it 1.79 each on average. These counts move charge from anions to cations, so they compare only between sites with like neighbours, and to about 0.03 electron. In our tests such counts followed large changes of a gradient, but not always those of about 10%.", "Where the asymmetry is near 1, Vzz's sign and axis say little.", "The remaining notes are on the crystal's structure and ground state.", "Another structure of this formula, one built by analogy with a form of Ca₂UO₅, in space group P2_1/c, lies 38 meV per atom below the crystal."]}, "run_times": {"this_property": ["r²SCAN single point with electric field gradients (16 atoms, 192 k-points): 7 s on 16 vCPUs (AMD EPYC).", "r²SCAN single point (16 atoms, 192 k-points): 10 s on 16 vCPUs (AMD EPYC).", "Together these used 4.5 vCPU-minutes."]}}